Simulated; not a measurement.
{"formula": "GaNbO4", "space_group": "P2/c", "property": "electronic permittivity and Born charges", "method": {"name": "HSE06 perturbation theory, with the ions held, on the structure from r²SCAN", "program": "dft", "known_error": "In our tests of HSE06 on 19 crystals without moments, the electronic permittivity was typically 2% from the measured one, and at worst 35% too low."}, "notes": ["The indices and the reflectance, at normal incidence, hold well below the gap and above the vibrations, and the polarisability is by Clausius and Mossotti's relation. A single permittivity is a mean over directions, and the single index and the reflectance follow from the mean electronic permittivity. The principal indices are listed lowest first, and the birefringence is their spread.", "Tensors have x along a and y in the plane of a and b, and a Born tensor is that of the atom at its site's listed position, with a row for each direction of the field. An element's sites are numbered in the structure's order.", "The structure's stability wasn't tested in HSE06.", "The remaining notes are on the crystal's structure and ground state.", "In a wide-gap oxide of Ti, V, Nb, Ta, Mo or W, the gap in r²SCAN is typically 0 to 15% below the measured edge of absorption, by our tests."], "values": {"electronic_permittivity": 4.7, "refractive_index": 2.17, "principal_refractive_indices": [2.118, 2.135, 2.249], "birefringence": 0.132, "reflectance_below_the_gap": 0.136, "electronic_polarisability_Å3_per_formula_unit": 8.39, "electronic_permittivity_tensor": [[4.59, 0, -0.12], [0, 4.48, 0], [-0.12, 0, 5.03]], "born_charges_e": [{"site": "Ga", "mean": 4.0, "tensor": [[4.58, 0, 0.06], [0, 3.72, 0], [0, 0, 3.7]]}, {"site": "Nb", "mean": 6.25, "tensor": [[5.44, 0, -0.39], [0, 5.95, 0], [-0.33, 0, 7.35]]}, {"site": "O1", "mean": -2.57, "tensor": [[-2.83, -1.18, 0.9], [-1.28, -2.59, 0.61], [0.99, 0.5, -2.29]]}, {"site": "O2", "mean": -2.56, "tensor": [[-2.18, -0.54, -0.73], [-0.51, -2.25, 0.53], [-0.82, 0.65, -3.24]]}]}, "structure": {"cell": {"a": 4.612, "b": 5.575, "c": 4.95, "beta": 90.89}, "sites": [["Ga", "2e", 0, 0.1657, 0.25], ["Nb", "2f", 0.5, 0.6849, 0.25], ["O", "4g", 0.2287, 0.1135, 0.9224], ["O", "4g", 0.2717, 0.3862, 0.4205]], "relaxed_in": "r²SCAN", "starting_structure": "a calculated one from the Alexandria database"}, "ground_state": {"method": "r²SCAN", "program": "dft", "energy_above_hull_meV_per_atom": 0, "magnetic_order": "none"}, "run_times": {"this_property": ["HSE06 single point (12 atoms, 24 k-points): 10 s on 16 vCPUs (AMD EPYC).", "HSE06 DFPT permittivity and Born charges with their ground state (12 atoms, 24 k-points, 32-point k-mesh for the field's response in a reduced basis, 192-point k-mesh for the sum of the electric susceptibility, 3×3×3 k-mesh for the exact exchange in that response): 26 min on 16 vCPUs (AMD EPYC).", "Together these used 7.0 vCPU-hours."]}}